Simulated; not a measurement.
{"material": "amorphous SiO₂/largely crystalline HfO₂ with an oxide layer of 50% Ce and 50% Sr", "family": "dipole layers between amorphous silica and largely crystalline hafnia", "design": {"dopant": "Sr", "codopant": "Ce", "share": 50}, "added_cations_1e14_per_cm2": {"Ce": 3.63, "Sr": 3.63}, "method": "Learned potentials made this structure. NEP89 quenched the two films, and PET-MAD relaxed them, and then, with every mass set to 25 u, melted the middle of the stack at 5000 K, held it at 3200 K for 4.5 ps, cooled it to 1400 K in 9 ps and then to 100 K, and relaxed it. r²SCAN at 500 eV (PAW, Γ point, dipole correction) then relaxed it for up to 12 steps, towards 0.12 eV/Å. Atoms tagged 0 stayed where the potentials put them, and those tagged 2 moved as one body. The undoped stacks' and crystalline oxides' values were calculated beforehand in the DFT code, with the same PAW files. A threshold shift is the vacuum step of a blank, which is the same stack with a layer of HfO₂, less this stack's.", "check_against_measurements": "This method missed its check: for six elements, differences between mean shifts were 0.32 V off, where 0.25 was allowed and predicting no change gives 0.44. That supports a large change's direction, and not its size. The other quantities are unchecked. No measured shift was compared for Ce. Measured with Sr alone, in other stacks: the most negative of five caps of unknown dose (Kirsch et al., Applied Physics Letters, 2008), whose shifts were 0.25 to 0.6 V in size (Sivasubramani et al., VLSI Symposium 2007).", "limits": "There is no silicon channel, gate metal or fixed charge, and the layer was put at the interface by hand. The potentials have no explicit long-range electrostatics. PET-MAD's energies favour large dipoles more than r²SCAN's do, so it probably exaggerates differences between layers. The slab's free faces can set its gap. The melt's height is fixed by an assumed volume for each oxide, which the added thickness mostly repeats.", "note": "This is one small glass. Its step scatters from glass to glass by 0.6 to 1.2 V, depending on the layer, so only the mean of many is a prediction. A state's shares are as the DFT code divides it among the atoms, and another division would give other shares.", "zero_of_the_shifts": "The blank only adds HfO₂ to HfO₂, which should shift nothing, yet its vacuum step lies 0.26 ± 0.05 V from that of the stack with no layer, for an unknown cause. So the zero of these shifts is unsure by about that much, and those from the blank were mostly more negative than the measured ones.", "threshold_shift_of_all_cells_V": {"mean": -0.709, "standard_error": 0.071, "cells": 123, "mean_from_the_stack_with_no_layer": -0.44}, "r2SCAN": {"vacuum_step_hafnia_less_silica_eV": -0.501, "slab_gap_eV": 1.14, "highest_filled_state_shares": {"O": 0.93, "Si": 0.03, "Hf": 0.0, "Sr": 0.01, "Ce": 0.03}, "lowest_empty_state_shares": {"O": 0.04, "Si": 0.0, "Hf": 0.0, "Sr": 0.0, "Ce": 0.96}, "threshold_shift_V": -1.143, "largest_force_left_eV_per_angstrom": 0.117, "dopants": {"Ce": {"effective_coordination_number": 5.45, "oxygen_bond_angstrom": 2.273, "share_of_its_oxygens_on_Si": 0.45, "share_of_its_oxygens_on_Hf": 0.64}, "Sr": {"effective_coordination_number": 5.22, "oxygen_bond_angstrom": 2.532, "share_of_its_oxygens_on_Si": 0.52, "share_of_its_oxygens_on_Hf": 0.44}}, "Si_O_Si_bridges": 41, "oxygens_on_one_Si": 15, "O_O_bonds": 0}, "structure_from_the_learned_potentials": {"cell_angstrom": [10.5, 10.5, 29.0], "elements": "O Si Si O O Si Si O O Si O O Si O O O O O Si O O O O O O O O O Si O O Si O O O Si Si O O O Si O O O Si O O Si O O Si Si Si O Si O O O O Si O O Si Si Si O Si Si O O O O O O Hf O Hf Hf O O O O Hf Hf O Hf O O O O O O Hf Hf O O Hf Hf O O Hf O O Hf Hf O O O O Hf Hf O O Hf O O Hf O O O O O Hf O O Hf O Hf O Hf O O O O Hf O O O Hf O O O O Hf O O O Sr O O Sr O Sr Ce O O O O Ce Sr O Ce O Ce", "tags": "01110100000101101000111101010101000000001111011110100011100101011101100111221122212122111222121122112212222111121121112212121211122222121122112111111111111111111111", "positions_angstrom": [[0.079, 10.281, 7.542], [0.769, 6.586, 13.962], [5.481, 6.215, 10.103], [0.769, 3.451, 9.664], [1.404, 2.57, 7.338], [6.238, 3.185, 8.99], [5.028, 10.358, 6.906], [2.867, 2.865, 5.228], [10.083, 4.404, 7.561], [9.795, 4.608, 5.95], [2.537, 8.238, 8.31], [7.271, 2.612, 10.106], [1.362, 2.436, 5.716], [6.608, 3.839, 12.991], [4.86, 2.322, 9.307], [9.0, 10.304, 5.382], [2.573, 5.237, 16.373], [5.268, 10.115, 8.485], [1.043, 3.939, 8.138], [8.203, 4.44, 5.599], [7.309, 6.912, 9.874], [3.982, 5.548, 9.514], [2.24, 2.909, 15.584], [2.447, 1.427, 9.918], [4.459, 1.349, 6.602], [8.766, 9.172, 9.154], [0.972, 0.906, 5.326], [4.449, 10.459, 10.782], [0.024, 10.211, 5.904], [1.009, 7.352, 12.545], [4.045, 9.175, 6.373], [1.494, 4.347, 15.521], [6.815, 3.069, 7.382], [0.403, 8.743, 5.383], [2.076, 5.134, 7.743], [9.358, 0.05, 8.594], [3.682, 5.298, 7.965], [0.218, 3.483, 5.189], [10.279, 6.094, 5.5], [7.656, 1.917, 5.263], [5.326, 9.37, 9.933], [9.146, 7.932, 11.397], [10.248, 2.555, 14.214], [4.255, 2.215, 11.899], [0.621, 7.326, 6.123], [0.873, 8.883, 10.202], [7.022, 5.701, 15.052], [3.997, 1.532, 10.454], [6.79, 9.394, 10.724], [2.228, 7.192, 5.912], [9.946, 2.14, 12.677], [4.264, 2.882, 6.074], [7.805, 0.562, 6.128], [8.265, 0.832, 7.673], [8.247, 7.186, 19.072], [6.27, 4.811, 9.286], [4.941, 7.828, 9.772], [6.435, 10.212, 6.124], [4.238, 3.925, 7.331], [0.238, 7.717, 11.189], [4.31, 6.599, 7.211], [0.614, 6.562, 10.034], [3.308, 7.849, 6.921], [0.927, 1.875, 10.208], [1.134, 7.788, 8.975], [10.135, 1.043, 9.659], [7.058, 3.302, 5.811], [7.956, 8.319, 10.303], [5.451, 6.027, 11.675], [5.545, 3.432, 5.194], [0.199, 7.421, 7.708], [8.38, 6.222, 17.746], [9.536, 7.244, 20.077], [7.824, 0.637, 16.547], [4.296, 3.747, 22.285], [0.414, 3.75, 23.759], [5.961, 8.906, 19.708], [6.631, 5.184, 16.943], [5.712, 5.502, 21.802], [3.182, 5.497, 21.997], [2.856, 0.246, 23.807], [6.561, 4.25, 18.854], [6.96, 1.996, 23.385], [1.112, 5.804, 19.678], [8.433, 5.497, 21.997], [6.961, 8.996, 23.385], [9.828, 10.45, 20.096], [7.926, 8.709, 18.54], [7.89, 3.584, 16.505], [8.105, 7.245, 23.809], [5.665, 3.75, 23.757], [5.709, 2.0, 21.8], [6.365, 1.98, 15.922], [1.711, 8.994, 23.387], [0.615, 0.263, 15.188], [10.216, 4.32, 19.472], [1.71, 5.496, 23.388], [4.297, 7.247, 22.286], [8.16, 2.298, 19.013], [2.093, 9.773, 18.622], [1.71, 1.996, 23.385], [0.415, 0.25, 23.758], [2.908, 5.214, 19.08], [9.548, 3.747, 22.285], [9.547, 7.248, 22.285], [0.414, 7.251, 23.761], [0.46, 2.001, 21.802], [6.946, 0.258, 19.662], [1.777, 7.476, 20.386], [8.642, 0.316, 18.506], [5.112, 5.559, 19.698], [3.183, 8.996, 21.997], [5.014, 6.044, 17.692], [9.434, 3.496, 17.895], [8.106, 0.246, 23.808], [10.25, 9.602, 17.601], [9.174, 0.535, 14.878], [4.592, 3.586, 20.168], [2.855, 7.244, 23.81], [3.182, 1.999, 21.996], [6.857, 6.907, 19.825], [8.432, 8.998, 21.997], [1.254, 0.514, 17.049], [2.856, 3.746, 23.811], [5.344, 1.346, 14.382], [9.546, 0.248, 22.284], [2.512, 1.885, 18.156], [6.216, 2.251, 19.694], [4.506, 0.202, 20.16], [4.296, 0.248, 22.284], [5.664, 0.251, 23.758], [0.462, 5.501, 21.803], [8.433, 1.998, 21.995], [5.664, 7.25, 23.761], [0.599, 8.845, 19.604], [0.461, 9.0, 21.801], [10.187, 1.725, 17.559], [3.112, 0.039, 16.328], [6.961, 5.496, 23.387], [5.711, 9.0, 21.802], [4.48, 7.409, 20.205], [4.967, 9.07, 18.009], [8.107, 3.746, 23.81], [3.912, 0.238, 18.249], [5.287, 3.776, 16.098], [5.32, 1.768, 17.874], [8.875, 9.055, 15.034], [2.902, 1.134, 14.052], [1.219, 7.522, 15.201], [0.02, 4.407, 16.248], [4.824, 5.208, 13.669], [1.542, 5.126, 14.032], [8.668, 4.74, 10.097], [9.772, 7.759, 16.291], [7.758, 2.101, 14.437], [9.093, 0.739, 12.788], [0.661, 7.123, 18.098], [9.085, 3.394, 12.123], [3.532, 3.621, 17.566], [3.046, 7.502, 17.296], [0.828, 1.908, 11.834], [6.591, 1.967, 12.409], [9.695, 6.282, 14.191], [8.557, 4.309, 14.319]]}, "structure_after_r2SCAN": {"cell_angstrom": [10.5, 10.5, 29.0], "elements": "O Si Si O O Si Si O O Si O O Si O O O O O Si O O O O O O O O O Si O O Si O O O Si Si O O O Si O O O Si O O Si O O Si Si Si O Si O O O O Si O O Si Si Si O Si Si O O O O O O Hf O Hf Hf O O O O Hf Hf O Hf O O O O O O Hf Hf O O Hf Hf O O Hf O O Hf Hf O O O O Hf Hf O O Hf O O Hf O O O O O Hf O O Hf O Hf O Hf O O O O Hf O O O Hf O O O O Hf O O O Sr O O Sr O Sr Ce O O O O Ce Sr O Ce O Ce", "tags": "01110100000101101000111101010101000000001111011110100011100101011101100111221122212122111222121122112212222111121121112212121211122222121122112111111111111111111111", "positions_angstrom": [[0.079, 10.281, 7.542], [0.81, 6.814, 13.921], [5.473, 6.248, 10.059], [0.773, 3.468, 9.657], [1.404, 2.57, 7.338], [6.24, 3.213, 8.972], [5.028, 10.358, 6.906], [2.867, 2.865, 5.228], [10.083, 4.404, 7.561], [9.795, 4.608, 5.95], [2.537, 8.238, 8.31], [7.284, 2.691, 10.102], [1.362, 2.436, 5.716], [6.67, 4.044, 12.912], [4.886, 2.313, 9.28], [9.0, 10.304, 5.382], [2.593, 5.474, 16.273], [5.268, 10.115, 8.485], [1.043, 3.939, 8.138], [8.203, 4.44, 5.599], [7.278, 6.949, 9.807], [3.972, 5.554, 9.511], [2.247, 3.134, 15.488], [2.447, 1.443, 9.88], [4.459, 1.349, 6.602], [8.737, 9.181, 9.132], [0.972, 0.906, 5.326], [4.415, 10.475, 10.768], [0.024, 10.211, 5.904], [1.039, 7.581, 12.502], [4.045, 9.175, 6.373], [1.513, 4.574, 15.434], [6.815, 3.069, 7.382], [0.403, 8.743, 5.383], [2.076, 5.134, 7.743], [9.358, 0.05, 8.594], [3.682, 5.298, 7.965], [0.218, 3.483, 5.189], [10.279, 6.094, 5.5], [7.656, 1.917, 5.263], [5.298, 9.382, 9.932], [9.111, 7.96, 11.368], [10.251, 2.76, 14.143], [4.254, 2.266, 11.841], [0.621, 7.326, 6.123], [0.823, 8.956, 10.134], [7.085, 5.957, 14.944], [3.996, 1.549, 10.42], [6.76, 9.404, 10.718], [2.228, 7.192, 5.912], [9.954, 2.348, 12.606], [4.264, 2.882, 6.074], [7.805, 0.562, 6.128], [8.265, 0.832, 7.673], [8.281, 7.466, 18.948], [6.246, 4.845, 9.228], [4.902, 7.85, 9.752], [6.435, 10.212, 6.124], [4.238, 3.925, 7.331], [0.211, 7.812, 11.157], [4.31, 6.599, 7.211], [0.609, 6.618, 10.049], [3.308, 7.849, 6.921], [0.93, 1.893, 10.186], [1.128, 7.816, 8.966], [10.131, 1.056, 9.653], [7.058, 3.302, 5.811], [7.921, 8.34, 10.276], [5.47, 6.101, 11.631], [5.545, 3.432, 5.194], [0.199, 7.421, 7.708], [8.415, 6.507, 17.617], [9.571, 7.532, 19.949], [7.837, 0.887, 16.454], [4.328, 4.048, 22.156], [0.446, 4.05, 23.631], [5.998, 9.191, 19.592], [6.666, 5.448, 16.834], [5.744, 5.802, 21.674], [3.214, 5.797, 21.868], [2.888, 0.546, 23.679], [6.61, 4.535, 18.727], [6.992, 2.296, 23.257], [1.125, 6.084, 19.598], [8.465, 5.798, 21.869], [6.993, 9.296, 23.257], [9.872, 10.758, 19.976], [7.967, 8.985, 18.415], [7.918, 3.842, 16.39], [8.137, 7.546, 23.681], [5.697, 4.05, 23.629], [5.741, 2.3, 21.671], [6.377, 2.23, 15.856], [1.743, 9.295, 23.258], [0.614, 0.474, 15.094], [10.235, 4.609, 19.349], [1.743, 5.796, 23.259], [4.33, 7.548, 22.158], [8.173, 2.568, 18.884], [2.127, 10.044, 18.495], [1.743, 2.297, 23.257], [0.447, 0.55, 23.63], [2.904, 5.489, 18.951], [9.58, 4.047, 22.157], [9.579, 7.549, 22.157], [0.446, 7.552, 23.633], [0.492, 2.301, 21.673], [6.988, 0.532, 19.568], [1.816, 7.767, 20.241], [8.674, 0.592, 18.412], [5.17, 5.844, 19.589], [3.215, 9.296, 21.869], [5.046, 6.304, 17.567], [9.442, 3.764, 17.794], [8.138, 0.546, 23.68], [10.266, 9.883, 17.505], [9.175, 0.766, 14.809], [4.619, 3.874, 20.01], [2.888, 7.544, 23.681], [3.214, 2.299, 21.868], [6.898, 7.187, 19.705], [8.464, 9.298, 21.869], [1.274, 0.79, 16.946], [2.889, 4.046, 23.682], [5.354, 1.565, 14.326], [9.578, 0.548, 22.156], [2.53, 2.164, 18.065], [6.242, 2.51, 19.591], [4.549, 0.505, 20.028], [4.328, 0.548, 22.156], [5.696, 0.552, 23.63], [0.494, 5.802, 21.674], [8.465, 2.298, 21.867], [5.696, 7.551, 23.632], [0.629, 9.144, 19.505], [0.493, 9.301, 21.673], [10.206, 2.007, 17.416], [3.136, 0.355, 16.213], [6.993, 5.796, 23.258], [5.743, 9.3, 21.674], [4.512, 7.696, 20.054], [5.017, 9.364, 17.883], [8.139, 4.046, 23.681], [3.934, 0.506, 18.132], [5.322, 4.04, 15.982], [5.34, 2.046, 17.769], [8.876, 9.302, 14.925], [2.891, 1.324, 13.961], [1.3, 7.755, 15.134], [0.034, 4.647, 16.136], [4.884, 5.41, 13.671], [1.535, 5.331, 13.939], [8.674, 4.829, 9.986], [9.829, 8.035, 16.21], [7.756, 2.349, 14.353], [9.039, 0.984, 12.705], [0.674, 7.405, 17.982], [9.186, 3.648, 12.032], [3.56, 3.894, 17.49], [3.08, 7.736, 17.287], [0.837, 1.979, 11.808], [6.595, 2.143, 12.386], [9.732, 6.546, 14.16], [8.608, 4.55, 14.235]]}, "run_times": ["melt and quench of 2 cells with the learned potential PET-MAD, 64 runs (164 atoms): 2,319 to 6,924 s each on 4 vCPUs (AMD EPYC, Intel Xeon).", "r²SCAN relaxation, 128 runs (164 atoms): 512 to 8,379 s each on 16 vCPUs (AMD EPYC, Intel Xeon).", "HSE06 single point, 4 runs (164 atoms): 915 to 1,430 s each on 16 vCPUs (Intel Xeon)."]}